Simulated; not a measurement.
{"material": "amorphous SiO₂/largely crystalline HfO₂ with an oxide layer of 75% Mo and 25% V", "family": "dipole layers between amorphous silica and largely crystalline hafnia", "design": {"dopant": "V", "codopant": "Mo", "share": 75}, "added_cations_1e14_per_cm2": {"Mo": 5.44, "V": 1.81}, "method": "Learned potentials made this structure. NEP89 quenched the two films, and PET-MAD relaxed them, and then, with every mass set to 25 u, melted the middle of the stack at 5000 K, held it at 3200 K for 4.5 ps, cooled it to 1400 K in 9 ps and then to 100 K, and relaxed it. r²SCAN at 500 eV (PAW, Γ point, dipole correction) then relaxed it for up to 12 steps, towards 0.12 eV/Å. Atoms tagged 0 stayed where the potentials put them, and those tagged 2 moved as one body. The undoped stacks' and crystalline oxides' values were calculated beforehand in the DFT code, with the same PAW files. A threshold shift is the vacuum step of a blank, which is the same stack with a layer of HfO₂, less this stack's.", "check_against_measurements": "This method missed its check: for six elements, differences between mean shifts were 0.32 V off, where 0.25 was allowed and predicting no change gives 0.44. That supports a large change's direction, and not its size. The other quantities are unchecked. No measured shift was compared for Mo. No measured shift was compared for V.", "limits": "There is no silicon channel, gate metal or fixed charge, and the layer was put at the interface by hand. The potentials have no explicit long-range electrostatics. PET-MAD's energies favour large dipoles more than r²SCAN's do, so it probably exaggerates differences between layers. The slab's free faces can set its gap. The melt's height is fixed by an assumed volume for each oxide, which the added thickness mostly repeats.", "note": "This is one small glass. Its step scatters from glass to glass by 0.6 to 1.2 V, depending on the layer, so only the mean of many is a prediction. A state's shares are as the DFT code divides it among the atoms, and another division would give other shares.", "zero_of_the_shifts": "The blank only adds HfO₂ to HfO₂, which should shift nothing, yet its vacuum step lies 0.26 ± 0.05 V from that of the stack with no layer, for an unknown cause. So the zero of these shifts is unsure by about that much, and those from the blank were mostly more negative than the measured ones. This layer's mean shift is negative from the blank and positive from the stack with no layer, so the calculation doesn't show which way it moves a threshold.", "threshold_shift_of_all_cells_V": {"mean": -0.216, "standard_error": 0.086, "cells": 121, "mean_from_the_stack_with_no_layer": 0.033}, "r2SCAN": {"vacuum_step_hafnia_less_silica_eV": -2.868, "slab_gap_eV": 1.432, "highest_filled_state_shares": {"O": 0.95, "Si": 0.03, "Hf": 0.01, "V": 0.0, "Mo": 0.01}, "lowest_empty_state_shares": {"O": 0.36, "Si": 0.0, "Hf": 0.05, "V": 0.02, "Mo": 0.57}, "threshold_shift_V": 1.892, "largest_force_left_eV_per_angstrom": 0.063, "dopants": {"Mo": {"effective_coordination_number": 4.08, "oxygen_bond_angstrom": 1.801, "share_of_its_oxygens_on_Si": 0.08, "share_of_its_oxygens_on_Hf": 0.6}, "V": {"effective_coordination_number": 4.09, "oxygen_bond_angstrom": 1.733, "share_of_its_oxygens_on_Si": 0.0, "share_of_its_oxygens_on_Hf": 0.89}}, "Si_O_Si_bridges": 47, "oxygens_on_one_Si": 2, "O_O_bonds": 0}, "structure_from_the_learned_potentials": {"cell_angstrom": [10.5, 10.5, 31.0], "elements": "O O O O O O Si O Si Si Si O O O O O Si Si Si O O O O O O Si Si Si O O O Si O O O O Si O O O O Si O O O O Si Si O O Si Si O O Si O O O O O Si Si Si Si O O O Si O O O Si O O Hf O O Hf O Hf O O O Hf O Hf O O O O Hf O Hf Hf Hf Hf O O O O O O Hf O O O Hf O Hf O O O O Hf O O Hf Hf O O O Hf O O Hf O Hf O O O Hf Hf O O O Hf Hf O O O O Hf O O O V Mo O Mo O O O O O O O V O O Mo O O O O Mo O O O O Mo O O O Mo O", "tags": "1011100110110100010100100110001000010111100100001000111100111110010101012111221222212211122121112112112221111211222212122112211221112212211122211111111111111111111111111111111", "positions_angstrom": [[7.722, 2.638, 9.875], [5.072, 6.774, 6.611], [5.925, 5.733, 9.778], [7.973, 4.441, 11.796], [1.121, 8.184, 12.083], [7.881, 7.636, 6.274], [1.552, 8.604, 6.617], [5.906, 8.183, 11.035], [4.392, 5.213, 9.814], [4.148, 9.952, 6.449], [8.385, 0.216, 11.75], [3.66, 6.171, 10.865], [2.979, 3.093, 6.519], [3.685, 1.954, 12.486], [3.766, 5.393, 8.341], [9.77, 1.144, 8.706], [4.413, 2.364, 6.75], [5.911, 9.025, 12.436], [8.202, 1.289, 9.11], [4.28, 3.694, 10.394], [1.189, 4.68, 8.1], [5.832, 3.13, 6.442], [1.934, 0.096, 12.264], [2.469, 7.542, 7.481], [9.342, 5.638, 5.553], [0.895, 6.64, 11.726], [3.488, 0.431, 11.984], [9.357, 4.074, 6.0], [6.7, 7.83, 8.466], [0.802, 9.751, 7.48], [1.061, 6.525, 10.089], [0.252, 5.694, 8.961], [4.373, 0.968, 5.902], [9.897, 6.681, 7.961], [2.63, 5.498, 6.018], [8.082, 6.858, 10.534], [3.447, 0.871, 8.903], [8.52, 1.789, 12.148], [0.714, 9.838, 10.038], [6.087, 2.7, 12.014], [9.922, 6.138, 12.147], [7.42, 2.819, 6.722], [1.883, 1.278, 8.72], [4.216, 4.451, 12.865], [0.444, 3.66, 5.912], [4.423, 2.023, 8.338], [1.805, 4.212, 6.644], [0.62, 0.262, 8.72], [7.127, 10.072, 12.453], [3.784, 10.035, 8.042], [9.432, 7.019, 6.421], [6.34, 7.835, 6.888], [4.521, 9.86, 12.612], [9.671, 4.854, 9.84], [6.619, 7.195, 9.961], [1.9, 5.75, 12.615], [8.34, 2.939, 5.314], [7.462, 1.465, 7.655], [6.32, 8.198, 13.791], [3.803, 0.477, 10.401], [4.56, 3.19, 11.937], [8.876, 5.556, 11.076], [3.506, 5.855, 12.459], [3.541, 6.37, 7.066], [8.438, 3.956, 7.398], [7.995, 0.064, 10.141], [2.795, 9.296, 5.744], [7.579, 2.921, 11.47], [5.598, 9.187, 6.324], [9.777, 10.04, 12.172], [0.24, 7.899, 5.877], [0.758, 9.676, 11.649], [7.672, 3.132, 23.668], [6.413, 3.863, 19.739], [1.869, 6.292, 21.723], [0.911, 4.635, 21.63], [7.671, 10.133, 23.669], [3.833, 1.378, 24.165], [1.103, 2.421, 19.804], [1.168, 6.627, 25.26], [7.716, 1.38, 25.625], [10.2, 6.629, 23.866], [10.199, 3.129, 23.868], [7.508, 3.386, 21.545], [2.463, 4.878, 25.636], [1.168, 3.127, 25.261], [1.059, 8.187, 21.499], [6.163, 1.633, 21.441], [8.685, 2.857, 19.885], [7.715, 4.88, 25.623], [6.423, 3.127, 25.255], [3.629, 8.512, 21.85], [9.085, 4.878, 24.153], [2.061, 2.999, 21.551], [4.736, 4.948, 20.29], [7.365, 6.622, 21.578], [0.022, 1.378, 25.681], [3.415, 8.049, 15.285], [2.971, 4.786, 15.557], [5.276, 1.377, 25.686], [0.263, 6.792, 19.171], [3.126, 0.424, 19.766], [1.169, 10.127, 25.261], [0.021, 4.879, 25.682], [2.422, 6.631, 23.679], [5.368, 1.65, 18.675], [1.651, 1.002, 18.288], [8.682, 4.964, 22.005], [7.288, 10.215, 21.621], [10.198, 10.127, 23.87], [9.382, 8.625, 18.11], [3.514, 1.234, 22.044], [4.946, 10.128, 23.873], [6.422, 6.626, 25.254], [2.463, 1.381, 25.638], [5.275, 8.376, 25.686], [9.948, 1.352, 20.42], [9.086, 1.378, 24.153], [0.892, 1.286, 21.993], [2.42, 3.132, 23.678], [7.673, 6.631, 23.668], [9.889, 8.464, 20.258], [5.604, 6.805, 20.24], [2.463, 8.38, 25.635], [3.835, 8.377, 24.164], [8.852, 8.402, 22.024], [3.645, 8.888, 17.023], [5.275, 4.877, 25.686], [7.715, 8.379, 25.623], [3.767, 3.047, 20.289], [2.091, 10.165, 21.54], [7.782, 3.74, 18.279], [0.021, 8.376, 25.683], [4.946, 3.127, 23.873], [5.569, 10.075, 20.393], [6.422, 10.126, 25.255], [9.086, 8.377, 24.153], [9.12, 6.883, 16.28], [8.67, 1.442, 22.052], [7.412, 2.456, 16.902], [4.947, 6.627, 23.872], [3.833, 4.877, 24.165], [2.42, 10.134, 23.679], [3.491, 4.918, 22.034], [4.064, 8.542, 19.129], [4.858, 8.393, 20.577], [8.894, 6.453, 17.89], [5.522, 5.729, 15.309], [8.988, 10.211, 17.282], [9.541, 4.763, 17.993], [8.371, 7.056, 19.862], [5.554, 8.132, 16.548], [2.447, 7.202, 17.48], [7.252, 5.729, 17.854], [6.392, 0.995, 14.712], [10.033, 1.052, 18.091], [1.797, 6.164, 18.547], [4.904, 2.876, 16.09], [4.625, 0.194, 16.66], [4.718, 1.4, 20.222], [2.886, 6.147, 19.974], [9.459, 10.122, 15.688], [1.784, 4.648, 17.906], [4.216, 7.02, 13.235], [5.126, 7.335, 14.947], [4.398, 4.77, 18.163], [2.546, 2.336, 17.164], [7.244, 10.474, 17.281], [6.34, 8.41, 21.885], [3.51, 3.882, 16.854], [0.689, 10.165, 19.971], [6.143, 4.94, 21.865], [1.953, 9.934, 17.246], [5.957, 1.341, 16.276], [8.608, 10.202, 20.122]]}, "structure_after_r2SCAN": {"cell_angstrom": [10.5, 10.5, 31.0], "elements": "O O O O O O Si O Si Si Si O O O O O Si Si Si O O O O O O Si Si Si O O O Si O O O O Si O O O O Si O O O O Si Si O O Si Si O O Si O O O O O Si Si Si Si O O O Si O O O Si O O Hf O O Hf O Hf O O O Hf O Hf O O O O Hf O Hf Hf Hf Hf O O O O O O Hf O O O Hf O Hf O O O O Hf O O Hf Hf O O O Hf O O Hf O Hf O O O Hf Hf O O O Hf Hf O O O O Hf O O O V Mo O Mo O O O O O O O V O O Mo O O O O Mo O O O O Mo O O O Mo O", "tags": "1011100110110100010100100110001000010111100100001000111100111110010101012111221222212211122121112112112221111211222212122112211221112212211122211111111111111111111111111111111", "positions_angstrom": [[7.725, 2.636, 9.884], [5.072, 6.774, 6.611], [5.893, 5.765, 9.813], [7.955, 4.447, 11.794], [1.092, 8.176, 12.094], [7.881, 7.636, 6.274], [1.552, 8.604, 6.617], [5.914, 8.193, 11.091], [4.351, 5.276, 9.837], [4.148, 9.952, 6.449], [8.383, 0.224, 11.786], [3.678, 6.266, 10.917], [2.979, 3.093, 6.519], [3.629, 2.025, 12.494], [3.766, 5.393, 8.341], [9.77, 1.144, 8.706], [4.413, 2.364, 6.75], [5.902, 9.061, 12.477], [8.202, 1.289, 9.11], [4.184, 3.768, 10.428], [1.189, 4.68, 8.1], [5.832, 3.13, 6.442], [1.953, 0.088, 12.273], [2.469, 7.542, 7.481], [9.342, 5.638, 5.553], [0.846, 6.64, 11.708], [3.484, 0.495, 11.982], [9.357, 4.074, 6.0], [6.7, 7.83, 8.466], [0.802, 9.751, 7.48], [1.05, 6.539, 10.083], [0.252, 5.694, 8.961], [4.373, 0.968, 5.902], [9.897, 6.681, 7.961], [2.63, 5.498, 6.018], [8.071, 6.863, 10.516], [3.447, 0.871, 8.903], [8.435, 1.796, 12.2], [0.721, 9.84, 10.044], [6.031, 2.75, 11.983], [9.873, 6.164, 12.143], [7.42, 2.819, 6.722], [1.883, 1.278, 8.72], [4.226, 4.548, 12.899], [0.444, 3.66, 5.912], [4.423, 2.023, 8.338], [1.805, 4.212, 6.644], [0.62, 0.262, 8.72], [7.206, 9.99, 12.565], [3.784, 10.035, 8.042], [9.432, 7.019, 6.421], [6.34, 7.835, 6.888], [4.554, 9.961, 12.622], [9.673, 4.853, 9.847], [6.605, 7.217, 9.97], [1.819, 5.657, 12.538], [8.34, 2.939, 5.314], [7.462, 1.465, 7.655], [6.051, 8.22, 13.886], [3.814, 0.516, 10.409], [4.512, 3.265, 11.953], [8.853, 5.558, 11.059], [3.414, 5.898, 12.485], [3.541, 6.37, 7.066], [8.438, 3.956, 7.398], [7.978, 0.086, 10.183], [2.795, 9.296, 5.744], [7.538, 2.933, 11.467], [5.598, 9.187, 6.324], [9.808, 10.103, 12.186], [0.24, 7.899, 5.877], [0.769, 9.68, 11.648], [6.867, 3.565, 23.958], [5.764, 4.41, 20.0], [1.159, 6.755, 21.962], [0.186, 5.113, 21.86], [6.866, 10.566, 23.958], [3.028, 1.812, 24.455], [0.418, 2.818, 20.078], [0.363, 7.061, 25.55], [6.91, 1.814, 25.915], [9.395, 7.063, 24.156], [9.394, 3.562, 24.158], [6.78, 3.798, 21.814], [1.658, 5.311, 25.926], [0.363, 3.561, 25.55], [0.283, 8.636, 21.847], [5.422, 2.08, 21.729], [7.948, 3.238, 20.15], [6.91, 5.313, 25.913], [5.618, 3.56, 25.545], [2.874, 8.952, 22.055], [8.28, 5.312, 24.442], [1.314, 3.45, 21.817], [4.016, 5.392, 20.57], [6.628, 7.029, 21.853], [-0.783, 1.811, 25.971], [2.977, 8.519, 15.296], [2.252, 5.189, 15.834], [4.471, 1.81, 25.976], [-0.255, 7.386, 19.379], [2.442, 0.822, 20.066], [0.364, 10.56, 25.551], [-0.784, 5.312, 25.972], [1.617, 7.064, 23.969], [4.652, 2.126, 18.98], [1.006, 1.342, 18.545], [7.931, 5.366, 22.313], [6.58, 10.617, 21.898], [9.393, 10.561, 24.159], [8.555, 8.994, 18.395], [2.747, 1.678, 22.339], [4.141, 10.561, 24.163], [5.617, 7.06, 25.544], [1.658, 1.814, 25.927], [4.47, 8.81, 25.976], [9.233, 1.776, 20.684], [8.28, 1.812, 24.443], [0.134, 1.723, 22.271], [1.615, 3.566, 23.967], [6.868, 7.065, 23.958], [9.16, 8.888, 20.561], [4.934, 7.224, 20.505], [1.658, 8.813, 25.924], [3.03, 8.811, 24.453], [8.077, 8.881, 22.316], [3.167, 9.294, 17.06], [4.47, 5.311, 25.976], [6.91, 8.812, 25.912], [3.065, 3.485, 20.599], [1.346, 10.598, 21.831], [7.12, 4.262, 18.562], [-0.784, 8.81, 25.972], [4.141, 3.561, 24.163], [4.872, 10.517, 20.694], [5.617, 10.56, 25.545], [8.281, 8.811, 24.442], [9.009, 7.135, 16.618], [7.929, 1.861, 22.33], [6.725, 3.016, 17.158], [4.142, 7.06, 24.161], [3.028, 5.311, 24.454], [1.615, 10.567, 23.968], [2.736, 5.363, 22.317], [3.525, 8.996, 19.292], [4.155, 8.827, 20.806], [8.404, 6.866, 18.163], [4.911, 6.098, 15.604], [8.336, 10.584, 17.499], [8.945, 5.188, 18.551], [7.793, 7.372, 20.224], [5.052, 8.563, 16.626], [2.027, 7.61, 17.63], [6.744, 6.225, 17.939], [5.858, 1.541, 14.884], [9.395, 1.395, 18.297], [1.252, 6.694, 18.741], [4.221, 3.335, 16.298], [4.101, 0.65, 16.808], [3.991, 1.833, 20.514], [2.253, 6.666, 20.245], [8.83, 10.406, 15.92], [1.122, 5.158, 18.194], [3.816, 7.136, 13.381], [4.67, 7.663, 15.03], [3.716, 5.165, 18.449], [1.872, 2.778, 17.5], [6.637, 11.025, 17.47], [5.592, 8.822, 22.152], [2.838, 4.29, 17.114], [0.001, 10.578, 20.232], [5.389, 5.343, 22.162], [1.478, 10.357, 17.477], [5.365, 1.864, 16.44], [7.912, 10.618, 20.395]]}, "run_times": ["melt and quench of 2 cells with the learned potential PET-MAD, 64 runs (175 atoms): 3,344 to 6,126 s each on 4 vCPUs (AMD EPYC, Intel Xeon).", "r²SCAN relaxation, 128 runs (175 atoms): 108 to 1,922 s each on 16 vCPUs (AMD EPYC, Intel Xeon).", "HSE06 single point, 3 runs (175 atoms): 608 to 1,364 s each on 16 vCPUs (AMD EPYC, Intel Xeon)."]}